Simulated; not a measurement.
{"material": "NbRh on Cd₂SeTe(001)", "family": "metallic compounds on III–V and II–VI semiconductors", "design": {"semiconductor": "Cd2SeTe", "face": "(001)", "contact": "NbRh"}, "name": "NbRh on Cd₂SeTe(001)", "semiconductor": "Cd2SeTe", "semiconductor_face": "(001)", "contact": "NbRh", "contact_structure": "relaxed from COD 2310202", "contact_space_group": "P4/mmm", "spin": "none, so any magnetic order is left out", "terminating_element": null, "segregated_element": null, "method": "Periodic cells of alternating semiconductor and contact, each with two interfaces and its own orientation of the contact, which takes the strain. The learned potential PET-MAD chose each cell's endings and arrangement. Our DFT code then relaxed all but the semiconductor's middle in r²SCAN (PAW, 480 eV). A barrier joins r²SCAN's Fermi level to the bulk's HSE06 band edges through the electrostatic potential in that middle, with spin–orbit coupling in the valence edge. It and the interface energy are means of the cell's two interfaces. The interface energy is against the bulk semiconductor and the strained contact, whose strain energy is the learned potential's, at the chemical potentials given, which are in the middle of any range that is left free, and against the pure element for any added atoms. That with no reservoir has each cell at the potentials that favour it least, of those that the two crystals allow with the difference between the two mixed elements held as given. A relaxation has settled once its forces are under 0.12 eV/Å and the next step promises under 0.03 eV, or once they are under 0.35 eV/Å and two steps have gained under 0.03 eV.", "check_against_measurements": {"summary": "This method failed its comparison with measurements on such contacts. Against 47 published barriers of cleanly laid contacts on III–V crystals, nearly all pure metals and two on an antimony-covered face, it was 0.30 eV off (root mean square), and 0.19 eV too low on average. The difference between two contacts on one crystal was 0.22 eV off, which is worse than the 0.17 eV of predicting none, though the difference between two semiconductors under one metal did beat that. These compounds, the ordered alloys and interface energies are unchecked. So these values are this method's, and aren't known to be a real contact's.", "properties": {}}, "notes": ["with one cell, the barrier is that of the arrangement found, and another search could give a different one", "every interface is clean and at 0 K; the search lets the outer 3 to 4 Å of each crystal mix, which for a reactive metal can take up most or all of the contact, as that may be only 11 Å thick", "the search is short and can miss the lowest arrangement, and the barriers have no image lowering or band bending", "the k-mesh is shifted to leave out the zone's centre, so states at a band's very edge aren't sampled; a negative barrier means that the Fermi level lies in the band, and its size is rough", "VASP supplied the band edges' small steps from the k-mesh to the true extrema, and the spin–orbit shift", "the two mixed elements' chemical potentials differ as the energies of formation of CdSe and CdTe do, or as nearly as the contact allows", "Cd₂SeTe is an ordered crystal, which stands for the alloy with equal parts", "a parent compound's calculated gap is 0.2 to 0.4 eV too narrow, so this crystal's is probably narrower than the real alloy's", "the comparison with measurements above has no II–VI crystal; in a separate one, electron barriers on ZnS, ZnTe and CdTe were nearly 0.4 eV too low"], "caution": "Some of these results are doubtful; see the notes after them.", "electron_barrier_eV": 0.48, "hole_barrier_eV": 0.61, "hse06_band_gap_eV": 1.1, "interface_energy_J_per_m2": 0.75, "interface_energy_with_no_reservoir_J_per_m2": 1.28, "values_are": "means over the cells", "cells_without_a_result": 0, "barrier_standard_error_eV": 0.29, "barrier_standard_error_is": "from the difference between a cell's two interfaces", "chemical_potentials_against_the_elements_eV": {"Cd": -0.55, "Se": -0.95, "Te": -0.55, "Nb": -0.45, "Rh": -0.45}, "cells": [{"contact_face": "(001)", "contact_strains_percent": [-0.1, -0.1], "area_angstrom2": 40.5, "formula": "Cd17Nb20Rh19Se10Te11", "electron_barrier_eV": 0.48, "hole_barrier_eV": 0.61, "interface_energy_J_per_m2": 0.75, "rough_electron_barriers_at_the_semiconductors_upper_and_lower_faces_from_the_field_in_its_middle_eV": [0.19, 0.77], "k_mesh": [4, 4, 1], "largest_force_eV_per_angstrom": 0.084, "relaxation_settled": true, "thickest_mixed_layer_angstrom": 0.0, "contact_atoms": 39, "contact_atoms_over_3.6_angstrom_from_the_semiconductors": 25, "structure_from_the_learned_potential": {"lattice_angstrom": [[4.5, 4.501, 0.0], [-4.5, 4.501, 0.0], [1.548, 2.94, 45.056]], "species": ["Rh", "Rh", "Rh", "Rh", "Rh", "Nb", "Nb", "Nb", "Nb", "Nb", "Se", "Se", "Te", "Cd", "Te", "Te", "Cd", "Cd", "Se", "Se", "Cd", "Cd", "Te", "Te", "Cd", "Cd", "Se", "Se", "Cd", "Cd", "Te", "Te", "Cd", "Cd", "Se", "Se", "Cd", "Cd", "Te", "Te", "Cd", "Cd", "Se", "Se", "Cd", "Cd", "Te", "Te", "Rh", "Rh", "Rh", "Rh", "Nb", "Nb", "Nb", "Nb", "Nb", "Rh", "Rh", "Rh", "Rh", "Rh", "Nb", "Nb", "Nb", "Nb", "Nb", "Rh", "Rh", "Rh", "Rh", "Rh", "Nb", "Nb", "Nb", "Nb", "Nb"], "cartesian_positions_angstrom": [[1.138, 5.199, -18.208], [-1.544, 5.998, -18.206], [3.87, 4.238, -18.193], [0.223, 2.455, -18.189], [-2.458, 3.342, -18.159], [2.044, 3.356, -16.521], [-3.317, 5.078, -16.308], [-1.585, 1.586, -16.281], [0.284, 6.876, -16.212], [-0.689, 4.271, -16.217], [-1.741, 6.383, -14.549], [-2.461, 3.366, -14.445], [1.307, 4.762, -14.239], [-2.223, 6.74, -11.526], [-0.34, 2.245, -11.05], [0.37, 6.769, -10.94], [-0.013, 4.478, -9.303], [-0.016, 0.034, -9.28], [2.234, 4.488, -7.788], [-2.254, 4.515, -7.791], [-2.25, 6.751, -6.324], [2.25, 6.751, -6.324], [0.0, 6.751, -4.631], [0.0, 2.25, -4.631], [0.0, 0.0, -2.94], [0.0, 4.501, -2.94], [2.25, 4.501, -1.47], [-2.25, 4.501, -1.47], [-2.25, 6.751, 0.0], [2.25, 6.751, 0.0], [0.0, 6.751, 1.693], [0.0, 2.25, 1.693], [0.0, 0.0, 3.384], [0.0, 4.501, 3.384], [2.25, 4.501, 4.854], [-2.25, 4.501, 4.854], [-2.25, 6.751, 6.324], [2.25, 6.751, 6.324], [-0.001, 6.681, 8.022], [0.0, 2.313, 8.021], [-4.496, 4.497, 9.58], [0.001, 4.495, 9.837], [-2.365, 4.484, 11.196], [2.37, 4.498, 11.194], [-2.244, 6.741, 12.818], [2.261, 6.735, 12.834], [0.002, 4.488, 13.676], [-0.001, 8.985, 14.987], [-0.912, 6.326, 15.311], [0.916, 2.649, 15.312], [-1.822, 3.563, 15.334], [1.831, 5.41, 15.336], [-0.0, 4.488, 17.208], [2.682, 3.608, 17.246], [-2.683, 5.36, 17.247], [0.87, 7.18, 17.258], [-0.868, 1.796, 17.257], [0.911, 2.697, 19.146], [0.002, 8.989, 19.188], [-0.909, 6.28, 19.146], [-1.788, 3.578, 19.143], [1.793, 5.398, 19.143], [-0.905, 1.786, 21.08], [2.697, 3.584, 21.078], [-2.703, 5.387, 21.08], [0.9, 7.188, 21.078], [-0.003, 4.487, 21.069], [0.896, 2.686, 23.0], [-0.003, 8.989, 23.011], [-0.9, 6.288, 22.995], [-1.799, 3.588, 23.005], [1.801, 5.39, 23.0], [-0.907, 1.785, 24.93], [2.694, 3.59, 24.918], [-2.701, 5.395, 24.915], [0.891, 7.173, 24.919], [-0.005, 4.478, 24.921]]}, "structure_relaxed_in_r2scan": {"lattice_angstrom": [[4.5, 4.501, 0.0], [-4.5, 4.501, 0.0], [1.565, 2.961, 45.063]], "species": ["Rh", "Rh", "Rh", "Rh", "Rh", "Nb", "Nb", "Nb", "Nb", "Nb", "Se", "Se", "Te", "Cd", "Te", "Te", "Cd", "Cd", "Se", "Se", "Cd", "Cd", "Te", "Te", "Cd", "Cd", "Se", "Se", "Cd", "Cd", "Te", "Te", "Cd", "Cd", "Se", "Se", "Cd", "Cd", "Te", "Te", "Cd", "Cd", "Se", "Se", "Cd", "Cd", "Te", "Te", "Rh", "Rh", "Rh", "Rh", "Nb", "Nb", "Nb", "Nb", "Nb", "Rh", "Rh", "Rh", "Rh", "Rh", "Nb", "Nb", "Nb", "Nb", "Nb", "Rh", "Rh", "Rh", "Rh", "Rh", "Nb", "Nb", "Nb", "Nb", "Nb"], "cartesian_positions_angstrom": [[1.128, 5.17, -18.187], [-1.555, 5.986, -18.2], [3.858, 4.235, -18.166], [0.201, 2.418, -18.161], [-2.467, 3.326, -18.161], [2.031, 3.328, -16.504], [-3.344, 5.065, -16.292], [-1.586, 1.579, -16.254], [0.263, 6.865, -16.24], [-0.696, 4.273, -16.238], [-1.724, 6.358, -14.556], [-2.488, 3.347, -14.465], [1.292, 4.728, -14.248], [-2.197, 6.73, -11.478], [-0.311, 2.238, -11.045], [0.387, 6.776, -10.905], [-0.001, 4.473, -9.281], [-0.006, 0.039, -9.242], [2.244, 4.487, -7.775], [-2.24, 4.517, -7.778], [-2.25, 6.751, -6.324], [2.25, 6.751, -6.324], [0.0, 6.751, -4.631], [0.0, 2.25, -4.631], [0.0, 0.0, -2.94], [0.0, 4.501, -2.94], [2.25, 4.501, -1.47], [-2.25, 4.501, -1.47], [-2.25, 6.751, 0.0], [2.25, 6.751, 0.0], [0.0, 6.751, 1.693], [0.0, 2.25, 1.693], [0.0, 0.0, 3.384], [0.0, 4.501, 3.384], [2.25, 4.501, 4.854], [-2.25, 4.501, 4.854], [-2.25, 6.751, 6.324], [2.25, 6.751, 6.324], [0.0, 6.684, 8.018], [0.0, 2.3, 8.019], [-4.498, 4.491, 9.579], [0.002, 4.491, 9.804], [-2.364, 4.483, 11.179], [2.367, 4.486, 11.178], [-2.251, 6.736, 12.825], [2.246, 6.734, 12.824], [-0.001, 4.49, 13.688], [-0.003, 8.994, 15.019], [-0.93, 6.305, 15.325], [0.921, 2.669, 15.328], [-1.806, 3.552, 15.341], [1.799, 5.428, 15.34], [-0.001, 4.483, 17.207], [2.647, 3.625, 17.245], [-2.645, 5.355, 17.248], [0.856, 7.148, 17.268], [-0.868, 1.832, 17.266], [0.912, 2.703, 19.175], [0.0, 8.994, 19.144], [-0.91, 6.278, 19.176], [-1.786, 3.578, 19.166], [1.789, 5.394, 19.169], [-0.919, 1.778, 21.077], [2.712, 3.568, 21.088], [-2.715, 5.4, 21.083], [0.921, 7.204, 21.079], [0.0, 4.492, 21.08], [0.894, 2.681, 23.01], [-0.004, 8.986, 23.005], [-0.896, 6.29, 23.004], [-1.797, 3.591, 23.012], [1.806, 5.392, 23.013], [-0.903, 1.79, 24.969], [2.692, 3.587, 24.937], [-2.699, 5.398, 24.941], [0.902, 7.169, 24.945], [0.002, 4.482, 24.93]]}}], "notes_on_the_results": {"notes": ["in cell 1 the two interfaces together are rich in the semiconductor's anions, as the search could choose among a face's endings and add atoms; a real contact with fewer to draw on could have another barrier", "the search could add or remove atoms at the chemical potentials given, as if from a reservoir, and the interface energy includes what that gained; had the two crystals been their only source, with pure elements left over or the alloy's proportions shifted, the same cells would give 1.28 J/m², or less if those elements reacted in turn", "along (001) this ordered alloy is a stack of pure planes, and the search tried only three of each face's four endings, so which parent compound's layer meets the contact, and a surplus of up to a plane, may come from that limit or from only a slight preference"]}, "run_times": ["structure search with the learned potential PET-MAD (77 atoms): 521 s on 16 vCPUs (Intel Xeon).", "r²SCAN relaxation in our DFT code (77 atoms): 101 s on 16 vCPUs (Intel Xeon).", "r²SCAN single point in our DFT code (77 atoms): 463 s on 16 vCPUs (Intel Xeon)."]}